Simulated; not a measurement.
{"material": "amorphous SiO₂/largely crystalline HfO₂ with an oxide layer of 75% P and 25% Nd", "family": "dipole layers between amorphous silica and largely crystalline hafnia", "design": {"dopant": "P", "codopant": "Nd", "share": 25}, "added_cations_1e14_per_cm2": {"Nd": 1.81, "P": 5.44}, "method": "Learned potentials made this structure. NEP89 quenched the two films, and PET-MAD relaxed them, and then, with every mass set to 25 u, melted the middle of the stack at 5000 K, held it at 3200 K for 4.5 ps, cooled it to 1400 K in 9 ps and then to 100 K, and relaxed it. r²SCAN in our DFT code at 500 eV (PAW, Γ point, dipole correction) then relaxed it for up to 12 steps, towards 0.12 eV/Å. Atoms tagged 0 stayed where the potentials put them, and those tagged 2 moved as one body. The undoped stacks' and crystalline oxides' values were calculated beforehand in our DFT code, with the same PAW files. A threshold shift is the vacuum step of a blank, which is the same stack with a layer of HfO₂, less this stack's. The learned potential is poor for open 4f shells, so it melted La in place of Nd, and only the DFT relaxation tells the two apart. There Nd is trivalent, with its 4f electrons held in the core, so their levels are left out of the gap. In trials with P alone, no chain of bonds joined the silica to the hafnia in 3 of 16 cells. The shift of such a cell is that of two separate faces with the oxide between them, and not of a bonded gate stack.", "check_against_measurements": "This method missed its check: for six elements, differences between mean shifts were 0.32 V off, where 0.25 was allowed and predicting no change gives 0.44. That supports a large change's direction, and not its size. The other quantities are unchecked. No measured shift was compared for Nd. No measured shift was compared for P.", "limits": "There is no silicon channel, gate metal or fixed charge, and the layer was put at the interface by hand. The potentials have no explicit long-range electrostatics. PET-MAD's energies favour large dipoles more than r²SCAN's do, so it probably exaggerates differences between layers. The slab's free faces can set its gap. The melt's height is fixed by an assumed volume for each oxide, which the added thickness mostly repeats.", "note": "This is one small glass. Its step scatters from glass to glass by 0.6 to 1.2 V, depending on the layer, so only the mean of many is a prediction. A state's shares are as our DFT code divides it among the atoms, and another division would give other shares.", "caution": "Some of these results are doubtful; see the notes after them.", "zero_of_the_shifts": "The blank only adds HfO₂ to HfO₂, which should shift nothing, yet its vacuum step lies 0.26 ± 0.05 V from that of the stack with no layer, for an unknown cause. So the zero of these shifts is unsure by about that much, and those from the blank were mostly more negative than the measured ones.", "threshold_shift_of_all_cells_V": {"mean": -0.706, "standard_error": 0.099, "cells": 126, "mean_from_the_stack_with_no_layer": -0.432}, "r2SCAN": {"vacuum_step_hafnia_less_silica_eV": 0.269, "slab_gap_eV": 3.959, "highest_filled_state_shares": {"O": 0.94, "Si": 0.0, "Hf": 0.06, "P": 0.0, "Nd": 0.0}, "lowest_empty_state_shares": {"O": 0.71, "Si": 0.27, "Hf": 0.0, "P": 0.0, "Nd": 0.01}, "threshold_shift_V": -1.153, "largest_force_left_eV_per_angstrom": 0.094, "dopants": {"Nd": {"effective_coordination_number": 4.82, "oxygen_bond_angstrom": 2.34, "share_of_its_oxygens_on_Si": 0.0, "share_of_its_oxygens_on_Hf": 0.2}, "P": {"effective_coordination_number": 3.92, "oxygen_bond_angstrom": 1.541, "share_of_its_oxygens_on_Si": 0.09, "share_of_its_oxygens_on_Hf": 0.52}}, "Si_O_Si_bridges": 47, "oxygens_on_one_Si": 2, "O_O_bonds": 0}, "structure_from_the_learned_potentials": {"cell_angstrom": [10.5, 10.5, 30.0], "elements": "O Si O O O O Si O O O Si O O Si O O Si Si Si O O Si O O O Si Si O Si O O O Si O O Si Si O O Si O Si O Si O O O O Si Si O O Si O O Si O O Si O O O O O O O Si O O O Si O O O Hf O O O O O Hf O O Hf O O Hf O O O Hf O O O Hf O O O Hf O Hf O O O O O O O O O O O Hf O O Hf Hf Hf O O Hf O O Hf Hf Hf Hf Hf Hf Hf O O O Hf Hf Hf O O O O O O Hf O O O O P Nd P O O P O P O O O O O P O O Nd O O O P O O", "tags": "01001000101100110111010010110011010010011000100000010010000101110110111111221222111211221221211221211122211212222211212222212122211111112111121211111111111111111111111111", "positions_angstrom": [[7.891, 5.193, 6.275], [9.258, 2.069, 10.423], [6.822, 0.282, 8.004], [1.609, 0.13, 7.955], [1.933, 1.504, 10.213], [0.536, 1.276, 5.834], [8.693, 3.921, 6.939], [8.406, 7.182, 7.976], [3.469, 8.807, 11.95], [0.491, 7.145, 7.868], [8.879, 4.775, 10.008], [7.808, 1.89, 9.789], [2.058, 3.404, 5.325], [9.74, 7.282, 8.915], [9.721, 6.144, 10.065], [7.114, 8.921, 9.851], [4.563, 2.6, 8.213], [2.493, 7.602, 11.44], [3.475, 4.842, 11.367], [7.381, 4.976, 10.514], [5.439, 8.671, 7.708], [10.161, 8.748, 11.386], [3.94, 5.146, 5.186], [1.858, 6.798, 5.595], [3.142, 4.995, 9.78], [4.308, 0.776, 5.885], [6.08, 5.849, 10.837], [0.913, 7.779, 11.753], [6.03, 9.64, 8.858], [7.02, 7.79, 5.802], [6.043, 9.625, 12.127], [3.946, 0.9, 11.884], [7.302, 1.797, 8.271], [9.971, 8.66, 9.767], [4.41, 7.724, 5.44], [0.564, 7.515, 6.272], [7.115, 8.588, 11.447], [9.622, 7.086, 5.644], [4.414, 2.258, 5.136], [3.245, 2.028, 10.97], [0.248, 10.118, 12.06], [1.221, 1.483, 8.757], [6.127, 2.892, 8.311], [3.434, 6.524, 5.922], [5.069, 4.872, 11.643], [3.928, 3.719, 7.259], [5.436, 10.142, 5.527], [4.317, 1.161, 7.476], [8.194, 6.815, 6.396], [3.628, 3.622, 5.67], [8.135, 2.38, 6.987], [2.825, 6.134, 12.096], [0.884, 2.815, 6.254], [3.536, 6.479, 7.532], [10.18, 1.454, 9.25], [1.424, 10.497, 6.333], [8.848, 4.271, 8.5], [2.868, 0.084, 5.597], [5.616, 8.594, 6.091], [9.632, 3.599, 10.822], [0.703, 9.109, 6.014], [6.528, 7.108, 11.73], [2.921, 3.381, 11.907], [4.807, 10.035, 9.868], [10.112, 3.799, 6.166], [4.166, 2.544, 9.766], [3.702, 6.378, 9.098], [1.507, 2.741, 7.77], [5.283, 6.412, 9.529], [8.653, 8.58, 11.993], [4.561, 9.936, 11.495], [2.833, 7.534, 9.844], [10.213, 8.673, 20.881], [6.556, 3.356, 21.009], [10.088, 0.633, 23.334], [8.34, 10.017, 23.048], [10.022, 0.931, 21.298], [6.588, 9.695, 24.859], [8.339, 7.293, 22.856], [8.336, 2.044, 22.848], [4.935, 2.096, 20.674], [8.275, 3.905, 19.363], [9.676, 0.786, 16.828], [4.837, 8.548, 24.437], [10.094, 6.053, 21.279], [10.039, 3.368, 21.017], [1.337, 8.549, 24.44], [1.336, 4.771, 23.05], [3.855, 0.133, 16.911], [4.837, 10.018, 23.045], [8.337, 3.295, 24.434], [6.695, 6.164, 21.1], [8.338, 4.768, 23.048], [4.494, 3.818, 19.617], [8.565, 7.64, 20.853], [3.089, 2.002, 24.804], [3.092, 7.254, 24.812], [8.579, 0.681, 19.09], [6.588, 5.882, 23.339], [5.449, 1.29, 18.976], [1.437, 7.673, 20.861], [3.548, 7.577, 16.193], [4.835, 4.77, 23.049], [6.584, 7.254, 24.807], [6.586, 2.003, 24.802], [2.882, 6.039, 21.164], [6.815, 9.941, 17.139], [4.834, 7.295, 22.852], [4.775, 6.288, 19.291], [4.835, 2.044, 22.848], [10.084, 2.001, 24.807], [1.337, 10.019, 23.047], [3.087, 0.633, 23.333], [1.334, 7.297, 22.858], [8.358, 3.198, 16.444], [8.334, 2.244, 20.754], [8.339, 8.547, 24.439], [4.918, 7.778, 20.547], [3.086, 9.695, 24.86], [1.334, 2.046, 22.85], [4.836, 3.295, 24.434], [10.089, 9.694, 24.863], [10.085, 7.252, 24.816], [10.076, 4.848, 19.626], [10.087, 5.885, 23.342], [1.113, 2.022, 20.693], [1.336, 3.297, 24.436], [6.589, 0.632, 23.332], [3.086, 5.885, 23.341], [10.25, 7.393, 17.711], [3.128, 8.655, 20.719], [1.145, 6.572, 19.124], [6.662, 0.823, 21.159], [6.392, 4.866, 19.608], [2.999, 5.168, 19.321], [6.586, 10.249, 19.12], [6.586, 4.443, 24.862], [6.85, 8.712, 20.526], [1.479, 3.816, 19.559], [0.573, 1.119, 18.903], [8.979, 6.678, 19.166], [10.087, 4.442, 24.864], [5.02, 8.918, 16.671], [3.085, 4.443, 24.864], [6.237, 7.306, 15.874], [10.212, 4.181, 15.038], [8.507, 7.556, 16.752], [2.559, 6.409, 16.146], [7.622, 1.067, 15.677], [9.177, 4.41, 16.123], [1.154, 7.06, 16.32], [8.099, 5.498, 15.544], [7.367, 6.544, 16.523], [5.09, 10.218, 14.938], [9.92, 0.366, 18.242], [9.061, 1.317, 11.831], [2.595, 5.563, 14.887], [10.207, 9.334, 18.25], [9.882, 5.08, 17.352], [3.035, 1.371, 21.074], [4.352, 0.923, 15.671], [9.221, 0.273, 14.031], [3.17, 1.588, 14.955], [1.836, 3.369, 14.438], [0.626, 1.784, 13.204], [2.843, 5.436, 17.319], [5.44, 1.967, 15.917], [10.067, 0.764, 12.906], [6.906, 5.743, 17.728], [5.072, 8.877, 18.733]]}, "structure_after_r2SCAN": {"cell_angstrom": [10.5, 10.5, 30.0], "elements": "O Si O O O O Si O O O Si O O Si O O Si Si Si O O Si O O O Si Si O Si O O O Si O O Si Si O O Si O Si O Si O O O O Si Si O O Si O O Si O O Si O O O O O O O Si O O O Si O O O Hf O O O O O Hf O O Hf O O Hf O O O Hf O O O Hf O O O Hf O Hf O O O O O O O O O O O Hf O O Hf Hf Hf O O Hf O O Hf Hf Hf Hf Hf Hf Hf O O O Hf Hf Hf O O O O O O Hf O O O O P Nd P O O P O P O O O O O P O O Nd O O O P O O", "tags": "01001000101100110111010010110011010010011000100000010010000101110110111111221222111211221221211221211122211212222211212222212122211111112111121211111111111111111111111111", "positions_angstrom": [[7.891, 5.193, 6.275], [9.28, 2.088, 10.444], [6.822, 0.282, 8.004], [1.609, 0.13, 7.955], [1.951, 1.538, 10.193], [0.536, 1.276, 5.834], [8.693, 3.921, 6.939], [8.406, 7.182, 7.976], [3.434, 8.855, 11.917], [0.491, 7.145, 7.868], [8.859, 4.793, 10.005], [7.826, 1.859, 9.804], [2.058, 3.404, 5.325], [9.74, 7.282, 8.915], [9.712, 6.155, 10.063], [7.109, 8.925, 9.846], [4.563, 2.6, 8.213], [2.474, 7.622, 11.441], [3.475, 4.876, 11.45], [7.355, 5.004, 10.479], [5.439, 8.671, 7.708], [10.165, 8.746, 11.336], [3.94, 5.146, 5.186], [1.858, 6.798, 5.595], [3.13, 5.011, 9.848], [4.308, 0.776, 5.885], [6.071, 5.88, 10.856], [0.88, 7.744, 11.729], [6.03, 9.64, 8.858], [7.02, 7.79, 5.802], [6.025, 9.662, 12.096], [3.956, 0.936, 11.874], [7.302, 1.797, 8.271], [9.953, 8.671, 9.723], [4.41, 7.724, 5.44], [0.564, 7.515, 6.272], [7.112, 8.624, 11.453], [9.622, 7.086, 5.644], [4.414, 2.258, 5.136], [3.247, 2.068, 10.966], [0.355, 10.127, 11.826], [1.221, 1.483, 8.757], [6.127, 2.892, 8.311], [3.434, 6.524, 5.922], [5.076, 4.913, 11.682], [3.928, 3.719, 7.259], [5.436, 10.142, 5.527], [4.317, 1.161, 7.476], [8.194, 6.815, 6.396], [3.628, 3.622, 5.67], [8.135, 2.38, 6.987], [2.85, 6.195, 12.145], [0.884, 2.815, 6.254], [3.536, 6.479, 7.532], [10.182, 1.478, 9.244], [1.424, 10.497, 6.333], [8.848, 4.271, 8.5], [2.868, 0.084, 5.597], [5.616, 8.594, 6.091], [9.617, 3.631, 10.81], [0.703, 9.109, 6.014], [6.553, 7.137, 11.733], [2.984, 3.382, 11.948], [4.796, 10.054, 9.844], [10.112, 3.799, 6.166], [4.176, 2.566, 9.761], [3.676, 6.375, 9.117], [1.507, 2.741, 7.77], [5.256, 6.434, 9.55], [8.662, 8.655, 11.973], [4.544, 9.963, 11.471], [2.801, 7.54, 9.838], [11.014, 7.729, 21.036], [7.303, 2.395, 21.143], [10.853, -0.326, 23.489], [9.105, 9.058, 23.202], [10.787, -0.023, 21.434], [7.353, 8.736, 25.014], [9.104, 6.334, 23.01], [9.101, 1.084, 23.002], [5.67, 1.139, 20.824], [9.046, 2.98, 19.554], [10.352, -0.185, 16.933], [5.602, 7.588, 24.591], [10.857, 5.118, 21.437], [10.812, 2.418, 21.188], [2.102, 7.59, 24.594], [2.102, 3.811, 23.204], [4.546, -0.85, 16.952], [5.602, 9.059, 23.199], [9.102, 2.335, 24.588], [7.426, 5.204, 21.25], [9.103, 3.809, 23.202], [5.24, 2.845, 19.754], [9.367, 6.714, 21.02], [3.854, 1.043, 24.958], [3.857, 6.294, 24.967], [9.304, -0.243, 19.22], [7.352, 4.923, 23.493], [6.082, 0.232, 19.158], [2.239, 6.716, 21.026], [4.363, 6.605, 16.297], [5.6, 3.811, 23.203], [7.349, 6.295, 24.962], [7.352, 1.043, 24.956], [3.653, 5.066, 21.306], [7.574, 9.027, 17.311], [5.599, 6.335, 23.007], [5.535, 5.311, 19.422], [5.6, 1.084, 23.002], [10.849, 1.042, 24.961], [2.102, 9.06, 23.202], [3.852, -0.326, 23.487], [2.099, 6.337, 23.012], [9.083, 2.289, 16.721], [9.103, 1.301, 20.921], [9.104, 7.587, 24.593], [5.712, 6.775, 20.705], [3.851, 8.736, 25.014], [2.099, 1.087, 23.004], [5.601, 2.335, 24.588], [10.854, 8.734, 25.018], [10.85, 6.292, 24.97], [10.854, 3.903, 19.804], [10.852, 4.925, 23.496], [1.871, 1.069, 20.834], [2.101, 2.338, 24.59], [7.354, -0.328, 23.486], [3.851, 4.926, 23.495], [11.044, 6.488, 17.895], [3.937, 7.681, 20.874], [1.94, 5.63, 19.278], [7.431, -0.125, 21.297], [7.141, 3.901, 19.759], [3.76, 4.212, 19.442], [7.326, 9.285, 19.307], [7.352, 3.484, 25.016], [7.614, 7.743, 20.685], [2.25, 2.871, 19.724], [1.268, 0.261, 18.992], [9.774, 5.773, 19.328], [10.852, 3.483, 25.018], [5.818, 7.999, 16.808], [3.85, 3.484, 25.018], [7.058, 6.378, 15.998], [11.016, 3.152, 15.338], [9.326, 6.618, 16.891], [3.331, 5.477, 16.265], [8.267, 0.247, 15.942], [9.949, 3.459, 16.373], [1.946, 6.151, 16.479], [8.916, 4.545, 15.718], [8.173, 5.619, 16.68], [5.998, 9.444, 15.089], [10.636, -0.548, 18.359], [9.272, 1.416, 11.909], [3.321, 4.656, 14.968], [10.97, 8.432, 18.407], [10.658, 4.152, 17.572], [3.781, 0.411, 21.243], [5.113, 0.049, 15.819], [9.668, 0.217, 14.012], [3.967, 0.712, 15.022], [2.576, 2.515, 14.603], [1.081, 1.621, 13.025], [3.598, 4.463, 17.408], [6.111, 1.128, 16.241], [10.378, 0.75, 12.82], [7.702, 4.837, 17.888], [5.863, 7.873, 18.834]]}, "notes_on_the_results": {"known_limit": "Where our DFT code holds a lanthanide's 4f shell in the core, it uses pslibrary's PAW files with an added f projector. That projector was set by agreement with VASP, so a repeat in VASP isn't wholly independent. "}, "run_times": ["melt and quench of 2 cells with the learned potential PET-MAD, 64 runs (170 atoms): 2,519 to 5,143 s each on 4 vCPUs (AMD EPYC, Intel Xeon).", "r²SCAN relaxation in our DFT code, 127 runs (170 atoms): 147 to 1,183 s each on 16 vCPUs (AMD EPYC, Intel Xeon).", "HSE06 single point in our DFT code, 4 runs (170 atoms): 701 to 963 s each on 16 vCPUs (Intel Xeon).", "r²SCAN relaxation in our DFT code (170 atoms): 905 s on 16 vCPUs (Intel Xeon)."]}